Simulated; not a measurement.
{"formula": "Cs2RbCu2Br6", "space_group": "C2/m", "property": "relaxed structure and formation energy", "method": {"name": "r²SCAN+rVV10", "program": "dft"}, "notes": ["A learned potential took the relaxation's first steps, and DFT finished it. No distortion of lower symmetry was looked for, except any that an order of spins or orbitals brings, so the crystal may be unstable against one.", "The hull is built from a list of measured and predicted phases of these elements, in the same method. Most of those were relaxed by a learned potential and then loosely by DFT, which in a few left the potential's cell as it was.", "In our tests the cohesive energies of 22 transition metals missed by 0.4 eV per atom on average, and a compound carries its elements' errors in proportion.", "The states at the Fermi level are averaged over about 0.1 eV.", "A label such as Br1 counts that element's sites, in the structure's order.", "The formation energy is relative to bcc Cs, bcc Rb, fcc Cu and solid Br₂.", "Our list of phases has no other structure of this formula, so none was compared.", "r²SCAN binds monovalent Cu in halides too weakly against divalent Cu and the metal, by 0.3 to 0.5 eV for each Cu atom in our tests against measurement. So it makes the real CuCl, CuBr and CuI unstable, and halides with less Cu too stable.", "Without a U, r²SCAN+rVV10 can turn an insulating oxide or halide with moments into a metal.", "r²SCAN+rVV10 can give a metal moments that are too large, or that the real one lacks, and can choose the wrong order."], "caution": "Some of these results are doubtful; see the notes after them.", "structure": {"cell": {"a": 13.586, "b": 7.503, "c": 8.831, "beta": 115.66}, "sites": [["Cs", "4i", 0.2132, 0, 0.7191], ["Rb", "2a", 0, 0, 0], ["Cu", "4i", 0.4601, 0, 0.3141], ["Br", "4i", 0.2709, 0, 0.1695], ["Br", "8j", 0.0678, 0.2503, 0.3423]], "relaxed_in": "r²SCAN+rVV10", "before_relaxation": {"source": "a calculated one from the Alexandria database", "space_group": "C2/m", "cell": {"a": 13.848, "b": 7.614, "c": 9.683, "beta": 115.54}, "sites": [["Cs", "4i", 0.1995, 0, 0.6956], ["Rb", "2a", 0, 0, 0], ["Cu", "4i", 0.4583, 0, 0.2557], ["Br", "4i", 0.273, 0, 0.1203], ["Br", "8j", 0.0675, 0.2491, 0.3252]]}}, "values": {"formation_energy_eV_per_atom": -1.256, "energy_above_hull_meV_per_atom": 56, "cohesive_energy_eV_per_atom": 3.03, "band_gap_eV": 0.0, "states_at_fermi_level_per_eV_per_atom": 0.41, "unenhanced_sommerfeld_coefficient_mJ_per_K2_per_mol_of_atoms": 0.97, "density_g_per_cm3": 3.92, "volume_Å3_per_atom": 36.89, "magnetic_order": "ferromagnetic", "kind_of_order_is_decided_in_this_method": false, "net_moment_μB_per_formula_unit": 1.0, "dimensions_of_bonding": 3, "is_polar": false, "nearest_neighbours_Å": {"Cu–Br": 2.32, "Rb–Br": 3.32, "Cs–Br": 3.58}, "neighbours": {"Cs": "9 Br at 3.58 to 4.07 Å", "Rb": "6 Br (2 at 3.32 and 4 at 3.33 Å)", "Cu": "3 Br at 2.32 Å and 1 Cu at 2.98 Å [CuBr₃, with angles of 108 and 124°]", "Br1": "1 Cu at 2.32 Å, 1 Rb at 3.32 Å and 3 Cs (1 at 3.71 and 2 at 3.86 Å)", "Br2": "1 Cu at 2.32 Å, 1 Rb at 3.33 Å and 3 Cs (1 at 3.58, 1 at 3.75 and 1 at 4.07 Å)"}, "lowest_mixture_of_other_formulas": [{"formula": "CsCuBr3", "space_group": "I4/mmm", "share_of_atoms": 0.303, "formation_energy_eV_per_atom": -1.117, "structure_is_by_analogy": true}, {"formula": "Cs3Cu2Br5", "space_group": "Pnma", "share_of_atoms": 0.303, "formation_energy_eV_per_atom": -1.389, "structure_is_from": "the Materials Project"}, {"formula": "CsCu2Br4", "space_group": "I4/m", "share_of_atoms": 0.212, "formation_energy_eV_per_atom": -0.904, "structure_is_from": "Alexandria"}, {"formula": "RbBr", "space_group": "Pm-3m", "share_of_atoms": 0.182, "formation_energy_eV_per_atom": -1.985, "structure_is_from": "the Materials Project"}], "energy_above_that_mixture_meV_per_atom": 56}, "notes_on_the_results": {"notes": ["The crystal's relaxation moved far from the starting structure.", "The RbBr in the mixture lies 3 meV per atom below its usual form, which is in space group Fm-3m (COD 9009737).", "The magnetic order is undecided, since the lowest states are too close to rank with confidence.", "Its Fermi level lies about 0.3 eV below a gap of about 2.8 eV, with 1 hole between them for every 11 atoms."], "on_the_method": {"known_error": "On compounds with a large volume per atom in our tests, it missed measured formation enthalpies by 0.06 eV per atom and volumes by 1.7% on average. Its competing phases and elements may have used any of our builds. Put on one zero, their energies agreed within 0.13 meV per atom in nine of ten, but about one magnetic run in fifty ended in another state."}}, "run_times": {"relaxation_and_ground_state": ["The learned potential PET-MAD, first guess at the structure, which DFT may not use (11 atoms): 11 s on 4 vCPUs (AMD EPYC).", "r²SCAN+rVV10 single point, 2 runs (11 atoms): 8 s (48 k-points, light settings) and 11 s (3×3×3 k-mesh, spin-polarised) on 4 vCPUs (AMD EPYC).", "r²SCAN+rVV10 single point, 24 runs (spin-polarised, light settings): from 5 s (11 atoms, 48 k-points) to 45 s (22 atoms, 24 k-points) on 16 vCPUs, summing to 5.2 min.", "r²SCAN+rVV10 relaxation, 5 runs (spin-polarised): from 9 s (11 atoms, 100 k-points, 2 steps) to 76 s (22 atoms, 120 k-points, 2 steps) on 16 vCPUs, summing to 3.5 min.", "r²SCAN+rVV10 single point with band energies, 2 runs (11 atoms, 240 k-points, spin-polarised): 16 s (bands at 21 k-points) and 43 s (bands at 194 k-points) on 16 vCPUs (AMD EPYC).", "Together these used 2.6 vCPU-hours."]}}